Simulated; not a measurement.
{"formula": "ScNiP", "space_group": "P2_1/m", "property": "Bader charges", "method": {"name": "r²SCAN, with Bader's analysis of the density", "program": "our DFT code", "known_error": "In our tests on over 100 crystals, our DFT code's and VASP's mean charges of an element differed by 0.01 e in the median, and by about 0.3 e at most, in perchlorates, where our DFT code's match a calculation with all the electrons."}, "notes": ["Sites are numbered by element in the order of the structure's list, and are given only where an element's atoms differ by 0.05 e or more.", "A Bader charge is not an oxidation state: in a salt it's usually smaller, and in an alloy it also counts how the atoms share the space.", "Our own script averages the atoms' charges, and gives any maximum of the density on a bond between two like atoms of a non-metal or metalloid to those atoms.", "Electrons between the atoms, as in an electride, count as an atom's unless the density has a maximum there."], "caution": "The crystal's structure or ground state is in some doubt; see the notes after the results.", "structure": {"cell": {"a": 6.235, "b": 3.739, "c": 10.663, "beta": 89.98}, "sites": [["Sc", "2e", 0.0187, 0.25, 0.1236], ["Sc", "2e", 0.1588, 0.25, 0.4226], ["Sc", "2e", 0.519, 0.25, 0.2051], ["Ni", "2e", 0.1444, 0.25, 0.7062], ["Ni", "2e", 0.5061, 0.25, 0.5888], ["Ni", "2e", 0.6435, 0.25, 0.9591], ["P", "2e", 0.2682, 0.25, 0.9232], ["P", "2e", 0.7331, 0.25, 0.4112], ["P", "2e", 0.7711, 0.25, 0.7491]], "relaxed_in": "r²SCAN", "starting_structure": "a calculated one from the Alexandria database"}, "values": {"mean_charges_e": {"Sc": 1.57, "Ni": -0.2, "P": -1.36}, "charges_of_unlike_sites_e": {"Ni1": -0.24, "Ni2": -0.15, "Ni3": -0.22, "P1": -1.36, "P2": -1.26, "P3": -1.47}, "mean_basin_volumes_Å3": {"Sc": 10.0, "Ni": 12.7, "P": 18.7}}, "ground_state": {"method": "r²SCAN", "program": "our DFT code", "energy_above_hull_meV_per_atom": 10, "magnetic_order": "none"}, "notes_on_the_results": {"notes": ["The remaining notes are on the crystal's structure and ground state.", "The crystal lies 10 meV per atom above another structure of this formula, one from the Materials Project in space group Pnma."]}, "run_times": {"this_property": ["Our DFT code, r²SCAN single point with Bader charges (18 atoms, 336 k-points): 36 s on 16 vCPUs (Intel Xeon)."]}}